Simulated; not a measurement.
{"material": "amorphous SiO₂/largely crystalline HfO₂ with an oxide layer of 50% Nb and 50% Tm, at 10.9×10¹⁴ cations/cm²", "family": "thinner and thicker dipole layers between amorphous silica and largely crystalline hafnia", "design": {"dopant": "Nb", "codopant": "Tm", "share": 50, "cations": 12}, "added_cations_1e14_per_cm2": {"Nb": 5.44, "Tm": 5.44}, "method": "Learned potentials made this structure. NEP89 quenched the two films, and PET-MAD relaxed them, and then, with every mass set to 25 u, melted the middle of the stack at 5000 K, held it at 3200 K for 4.5 ps, cooled it to 1400 K in 9 ps and then to 100 K, and relaxed it. r²SCAN in our DFT code at 500 eV (PAW, Γ point, dipole correction) then relaxed it for up to 12 steps, towards 0.12 eV/Å. Atoms tagged 0 stayed where the potentials put them, and those tagged 2 moved as one body. The undoped stacks' and crystalline oxides' values were calculated beforehand in our DFT code, with the same PAW files. A threshold shift is the vacuum step of a blank, which is the same stack with a layer of HfO₂, less this stack's. The learned potential is poor for open 4f shells, so it melted Lu in place of Tm, and only the DFT relaxation tells the two apart. There Tm is trivalent, with its 4f electrons held in the core, so their levels are left out of the gap. The blank's layer has as many cations as this one. What HSE06 adds to the blank is taken from a blank with eight. No cell was tested for whether bonds still join the silica to the hafnia.", "check_against_measurements": "At this dose the method failed its check. With La, Al and Y, mean shifts from the blank were 0.37 V off, where predicting no shift gives 0.29, though the three came out in the measured order. From the stack with no layer, which wasn't the check's zero, they were 0.20 V off. The measured values were interpolated or scaled from other doses, and the other elements and quantities are unchecked at this one. No measured shift was compared for Nb. No measured shift was compared for Tm.", "limits": "There is no silicon channel, gate metal or fixed charge, and the layer was put at the interface by hand. The potentials have no explicit long-range electrostatics. PET-MAD's energies favour large dipoles more than r²SCAN's do, so it probably exaggerates differences between layers. The slab's free faces can set its gap. The melt's height is fixed by an assumed volume for each oxide, which the added thickness mostly repeats.", "note": "This is one small glass. Its step scatters from glass to glass by 0.6 to 1.2 V, depending on the layer, so only the mean of many is a prediction. A state's shares are as our DFT code divides it among the atoms, and another division would give other shares.", "caution": "Some of these results are doubtful; see the notes after them.", "zero_of_the_shifts": "The blank only adds HfO₂ to HfO₂, which should shift nothing, yet its vacuum step lies 0.41 ± 0.05 V from that of the stack with no layer, for an unknown cause. So the zero of these shifts is unsure by about that much, and those from the blank were mostly more negative than the measured ones. This layer's mean shift is negative from the blank and positive from the stack with no layer, so the calculation doesn't show which way it moves a threshold.", "threshold_shift_of_all_cells_V": {"mean": -0.107, "standard_error": 0.078, "cells": 128, "mean_from_the_stack_with_no_layer": 0.303}, "r2SCAN": {"vacuum_step_hafnia_less_silica_eV": -1.114, "slab_gap_eV": 2.903, "highest_filled_state_shares": {"Si": 0.0, "O": 0.93, "Hf": 0.06, "Tm": 0.01, "Nb": 0.0}, "lowest_empty_state_shares": {"Si": 0.03, "O": 0.31, "Hf": 0.0, "Tm": 0.01, "Nb": 0.65}, "threshold_shift_V": -1.136, "largest_force_left_eV_per_angstrom": 0.109, "dopants": {"Nb": {"effective_coordination_number": 4.8, "oxygen_bond_angstrom": 1.933, "share_of_its_oxygens_on_Si": 0.28, "share_of_its_oxygens_on_Hf": 0.45}, "Tm": {"effective_coordination_number": 4.93, "oxygen_bond_angstrom": 2.206, "share_of_its_oxygens_on_Si": 0.35, "share_of_its_oxygens_on_Hf": 0.38}}, "Si_O_Si_bridges": 40, "oxygens_on_one_Si": 15, "O_O_bonds": 0}, "structure_from_the_learned_potentials": {"cell_angstrom": [10.5, 10.5, 31.0], "elements": "Si O O O O Si Si O O O Si O Si O O Si Si O Si Si O O O O O O O Si O O Si O O O O O O O Si O Si Si O O Si O Si O O O O Si O O O O Si O O O Si O O Si O O Si O O Si Si Si O Hf Hf O O O O O O O O Hf O Hf O O O O O Hf O Hf O Hf O O O O O Hf Hf O O Hf Hf O O O O O Hf Hf O O O O Hf Hf O O O O Hf Hf O O O O Hf Hf O O Hf Hf O Hf Hf O O O Hf O O O Tm O O O Nb Tm O O O O O Nb O O Nb O Tm O O O O O O Tm Tm O O Tm O O Nb Nb O Nb", "tags": "000001011011011100101010101100101100001101100101011011011110000110100100221222121111112221212121122121112212111222111122122112111222222112212211111111111111111111111111111111111111", "positions_angstrom": [[2.89, 8.423, 5.836], [7.888, 6.806, 6.185], [8.286, 2.009, 7.163], [9.665, 8.575, 5.688], [4.387, 8.602, 5.261], [0.738, 9.352, 13.74], [6.776, 9.222, 8.718], [4.318, 3.926, 9.478], [0.454, 1.986, 16.082], [8.072, 8.752, 7.854], [9.798, 8.44, 11.057], [0.423, 7.038, 16.142], [1.938, 3.24, 6.903], [6.923, 0.043, 9.597], [10.136, 7.141, 10.173], [9.253, 5.764, 9.956], [1.843, 8.073, 8.377], [3.144, 2.26, 6.424], [7.1, 7.306, 11.138], [1.388, 6.0, 6.378], [5.947, 2.205, 10.616], [4.971, 0.527, 5.671], [0.586, 1.092, 11.105], [1.742, 9.541, 5.479], [7.805, 5.926, 10.661], [8.966, 5.626, 8.373], [10.081, 4.636, 10.787], [0.889, 1.676, 17.586], [0.643, 9.047, 7.836], [0.4, 2.81, 6.599], [9.84, 0.838, 10.158], [2.182, 4.626, 6.14], [2.949, 10.186, 11.984], [7.997, 0.176, 19.991], [7.006, 9.18, 5.426], [5.868, 2.868, 6.115], [1.496, 6.551, 7.91], [10.315, 5.756, 6.081], [2.425, 8.723, 11.478], [6.471, 8.056, 9.838], [8.16, 8.385, 6.26], [6.94, 0.958, 10.949], [0.932, 5.856, 12.888], [10.125, 0.452, 6.209], [8.85, 5.644, 6.749], [2.84, 2.288, 10.76], [0.329, 9.528, 6.298], [2.189, 8.408, 9.919], [4.987, 1.571, 8.175], [9.793, 8.807, 14.201], [3.449, 7.654, 12.074], [9.874, 1.693, 7.18], [9.643, 9.724, 10.136], [6.366, 0.334, 12.306], [2.157, 7.042, 5.401], [5.978, 6.939, 12.228], [4.654, 7.254, 13.141], [0.924, 3.237, 12.698], [8.368, 8.177, 11.786], [5.635, 9.435, 7.591], [4.702, 1.822, 6.582], [6.578, 3.609, 8.477], [3.113, 8.473, 7.453], [0.873, 4.682, 11.826], [8.517, 1.472, 10.886], [1.97, 3.516, 8.488], [2.788, 3.643, 9.863], [10.328, 1.296, 8.665], [8.047, 4.34, 6.285], [5.431, 2.781, 9.218], [7.188, 3.207, 7.007], [5.518, 9.542, 5.978], [3.384, 2.168, 23.911], [10.383, 0.697, 25.304], [6.232, 4.286, 18.005], [6.879, 2.167, 23.916], [5.128, 4.655, 25.681], [5.134, 7.096, 25.732], [3.445, 8.976, 19.795], [5.135, 9.904, 25.677], [7.062, 10.051, 16.917], [3.548, 3.753, 19.881], [8.681, 8.939, 22.094], [3.539, 9.935, 21.623], [5.272, 5.9, 21.477], [10.212, 4.843, 21.598], [10.38, 4.695, 23.724], [10.378, 7.419, 23.919], [10.388, 9.946, 23.72], [5.459, 0.563, 21.403], [1.636, 9.901, 25.675], [3.451, 4.826, 21.583], [3.381, 4.696, 23.726], [4.671, 2.06, 20.32], [10.381, 2.17, 23.918], [6.831, 4.654, 21.485], [1.687, 8.973, 21.974], [3.382, 7.416, 23.922], [8.629, 4.655, 25.68], [3.074, 6.592, 20.62], [6.886, 7.414, 23.913], [1.653, 7.588, 19.587], [8.818, 6.111, 19.302], [1.571, 4.102, 21.972], [1.636, 1.843, 25.728], [3.384, 0.697, 25.303], [6.85, 9.584, 21.425], [8.627, 7.099, 25.739], [1.809, 5.849, 18.442], [2.116, 8.381, 17.727], [8.619, 3.471, 22.053], [3.388, 9.941, 23.721], [6.882, 5.949, 25.308], [8.63, 3.285, 24.206], [5.09, 8.635, 22.095], [0.121, 9.183, 19.683], [3.011, 1.168, 20.92], [4.828, 0.771, 18.584], [6.88, 0.699, 25.307], [8.631, 8.535, 24.204], [5.007, 3.39, 22.058], [1.629, 4.651, 25.68], [8.635, 9.908, 25.672], [8.322, 4.899, 17.518], [9.11, 9.822, 18.518], [1.631, 8.532, 24.204], [6.637, 8.292, 19.984], [8.394, 5.966, 21.366], [0.119, 6.55, 20.427], [5.129, 1.848, 25.734], [5.13, 3.287, 24.206], [5.134, 8.533, 24.205], [1.625, 7.094, 25.734], [6.882, 9.945, 23.723], [10.377, 5.947, 25.31], [5.056, 7.12, 19.738], [6.579, 3.216, 19.967], [1.632, 3.285, 24.204], [3.378, 5.947, 25.311], [10.049, 1.24, 18.46], [8.629, 1.848, 25.733], [6.883, 4.692, 23.725], [10.377, 9.923, 21.6], [2.091, 0.549, 17.721], [4.592, 3.164, 17.287], [9.88, 9.764, 16.673], [4.818, 0.242, 13.724], [5.56, 1.699, 15.202], [9.626, 4.248, 19.739], [4.09, 6.011, 14.025], [8.276, 4.975, 15.63], [8.838, 2.233, 20.058], [2.163, 4.764, 10.829], [3.414, 1.956, 13.525], [6.208, 4.852, 15.992], [10.081, 4.809, 15.145], [2.784, 4.691, 16.028], [3.411, 9.666, 17.831], [0.848, 0.468, 13.642], [7.879, 7.034, 15.514], [9.514, 8.079, 15.992], [1.596, 3.041, 18.154], [10.12, 2.766, 14.457], [8.902, 7.771, 18.041], [0.728, 8.737, 12.023], [4.86, 8.105, 17.858], [8.079, 3.376, 14.716], [4.58, 5.53, 18.363], [5.086, 8.522, 14.098], [4.555, 3.773, 15.179], [5.942, 8.339, 16.141], [7.128, 2.351, 17.589], [6.815, 5.737, 19.417], [1.884, 6.321, 14.69], [4.422, 10.047, 16.207], [1.953, 8.502, 14.298], [5.932, 1.109, 16.99], [2.052, 1.51, 12.288], [10.215, 1.269, 21.304], [2.862, 4.444, 17.963]]}, "structure_after_r2SCAN": {"cell_angstrom": [10.5, 10.5, 31.0], "elements": "Si O O O O Si Si O O O Si O Si O O Si Si O Si Si O O O O O O O Si O O Si O O O O O O O Si O Si Si O O Si O Si O O O O Si O O O O Si O O O Si O O Si O O Si O O Si Si Si O Hf Hf O O O O O O O O Hf O Hf O O O O O Hf O Hf O Hf O O O O O Hf Hf O O Hf Hf O O O O O Hf Hf O O O O Hf Hf O O O O Hf Hf O O O O Hf Hf O O Hf Hf O Hf Hf O O O Hf O O O Tm O O O Nb Tm O O O O O Nb O O Nb O Tm O O O O O O Tm Tm O O Tm O O Nb Nb O Nb", "tags": "000001011011011100101010101100101100001101100101011011011110000110100100221222121111112221212121122121112212111222111122122112111222222112212211111111111111111111111111111111111111", "positions_angstrom": [[2.89, 8.423, 5.836], [7.888, 6.806, 6.185], [8.286, 2.009, 7.163], [9.665, 8.575, 5.688], [4.387, 8.602, 5.261], [0.676, 9.352, 13.659], [6.776, 9.222, 8.718], [4.33, 3.919, 9.477], [0.104, 1.995, 15.784], [8.072, 8.752, 7.854], [9.76, 8.427, 11.033], [0.17, 6.948, 15.945], [1.938, 3.24, 6.903], [6.927, 0.044, 9.588], [10.123, 7.123, 10.17], [9.245, 5.751, 9.944], [1.843, 8.073, 8.377], [3.144, 2.26, 6.424], [7.067, 7.269, 11.094], [1.388, 6.0, 6.378], [5.955, 2.196, 10.619], [4.971, 0.527, 5.671], [0.562, 1.069, 11.08], [1.742, 9.541, 5.479], [7.798, 5.891, 10.65], [8.966, 5.626, 8.373], [10.075, 4.589, 10.715], [0.604, 1.668, 17.264], [0.643, 9.047, 7.836], [0.4, 2.81, 6.599], [9.819, 0.815, 10.139], [2.182, 4.626, 6.14], [2.949, 10.185, 11.968], [7.657, 0.212, 19.663], [7.006, 9.18, 5.426], [5.868, 2.868, 6.115], [1.496, 6.551, 7.91], [10.315, 5.756, 6.081], [2.397, 8.736, 11.448], [6.449, 8.038, 9.802], [8.16, 8.385, 6.26], [6.933, 0.938, 10.95], [0.857, 5.888, 12.766], [10.125, 0.452, 6.209], [8.85, 5.644, 6.749], [2.829, 2.258, 10.715], [0.329, 9.528, 6.298], [2.182, 8.442, 9.892], [4.987, 1.571, 8.175], [9.691, 8.826, 13.967], [3.396, 7.622, 11.984], [9.874, 1.693, 7.18], [9.609, 9.708, 10.104], [6.358, 0.28, 12.286], [2.157, 7.042, 5.401], [5.918, 6.85, 12.134], [4.587, 7.173, 13.026], [0.908, 3.248, 12.605], [8.317, 8.161, 11.731], [5.635, 9.435, 7.591], [4.702, 1.822, 6.582], [6.578, 3.609, 8.477], [3.113, 8.473, 7.453], [0.861, 4.684, 11.744], [8.511, 1.455, 10.904], [1.97, 3.516, 8.488], [2.802, 3.628, 9.851], [10.328, 1.296, 8.665], [8.047, 4.34, 6.285], [5.438, 2.774, 9.22], [7.188, 3.207, 7.007], [5.518, 9.542, 5.978], [3.039, 2.228, 23.563], [10.038, 0.757, 24.956], [6.003, 4.304, 17.724], [6.534, 2.227, 23.567], [4.784, 4.714, 25.333], [4.79, 7.156, 25.384], [3.093, 9.053, 19.446], [4.79, 9.964, 25.329], [6.912, 10.076, 16.773], [3.216, 3.784, 19.574], [8.332, 8.973, 21.757], [3.201, 9.99, 21.285], [4.959, 5.929, 21.169], [9.902, 4.859, 21.25], [10.036, 4.755, 23.376], [10.033, 7.478, 23.57], [10.044, 10.006, 23.372], [5.12, 0.613, 21.102], [1.291, 9.961, 25.327], [3.127, 4.878, 21.261], [3.036, 4.756, 23.377], [4.352, 2.092, 20.004], [10.036, 2.23, 23.57], [6.533, 4.702, 21.166], [1.353, 9.014, 21.624], [3.037, 7.476, 23.573], [8.284, 4.715, 25.331], [2.77, 6.646, 20.3], [6.541, 7.474, 23.564], [1.352, 7.639, 19.246], [8.536, 6.145, 18.974], [1.257, 4.125, 21.651], [1.291, 1.903, 25.379], [3.039, 0.757, 24.954], [6.524, 9.634, 21.084], [8.283, 7.159, 25.39], [1.565, 5.86, 18.113], [1.854, 8.395, 17.378], [8.286, 3.503, 21.704], [3.043, 10.001, 23.372], [6.537, 6.008, 24.96], [8.285, 3.345, 23.858], [4.748, 8.671, 21.725], [-0.236, 9.152, 19.344], [2.683, 1.214, 20.556], [4.56, 0.755, 18.31], [6.536, 0.759, 24.958], [8.286, 8.594, 23.855], [4.668, 3.436, 21.723], [1.284, 4.711, 25.332], [8.291, 9.968, 25.323], [8.068, 4.957, 17.206], [8.758, 9.863, 18.156], [1.286, 8.592, 23.855], [6.335, 8.323, 19.65], [8.114, 6.001, 21.043], [-0.159, 6.541, 20.064], [4.784, 1.908, 25.386], [4.786, 3.347, 23.858], [4.79, 8.593, 23.856], [1.28, 7.153, 25.385], [6.537, 10.004, 23.375], [10.032, 6.007, 24.961], [4.769, 7.128, 19.457], [6.256, 3.262, 19.667], [1.288, 3.345, 23.856], [3.034, 6.006, 24.963], [9.778, 1.227, 18.148], [8.285, 1.907, 25.385], [6.538, 4.752, 23.376], [10.03, 9.946, 21.243], [1.832, 0.552, 17.315], [4.425, 3.104, 17.034], [9.709, 9.724, 16.404], [4.716, 0.174, 13.645], [5.504, 1.694, 15.006], [9.302, 4.27, 19.394], [3.983, 5.928, 13.863], [8.02, 4.992, 15.309], [8.497, 2.261, 19.697], [2.182, 4.766, 10.799], [3.37, 2.001, 13.476], [5.982, 4.858, 15.724], [9.819, 4.755, 14.843], [2.595, 4.605, 15.765], [3.151, 9.676, 17.499], [0.845, 0.457, 13.563], [7.69, 7.028, 15.155], [9.315, 8.047, 15.724], [1.321, 3.021, 17.838], [9.798, 2.741, 14.128], [8.512, 7.798, 17.67], [0.715, 8.756, 11.956], [4.558, 8.095, 17.573], [7.765, 3.417, 14.36], [4.327, 5.507, 18.076], [5.01, 8.443, 13.968], [4.368, 3.715, 14.887], [5.834, 8.321, 15.997], [6.993, 2.338, 17.423], [6.536, 5.777, 19.121], [1.758, 6.297, 14.6], [4.315, 10.062, 15.927], [1.868, 8.494, 14.249], [5.742, 1.151, 16.803], [2.009, 1.518, 12.256], [9.876, 1.287, 20.956], [2.598, 4.432, 17.704]]}, "notes_on_the_results": {"known_limit": "Where our DFT code holds a lanthanide's 4f shell in the core, it uses pslibrary's PAW files with an added f projector. That projector was set by agreement with VASP, so a repeat in VASP isn't wholly independent. "}, "run_times": ["melt and quench of 2 cells with the learned potential PET-MAD, 64 runs (180 atoms): 2,581 to 5,042 s each on 4 vCPUs (AMD EPYC, Intel Xeon).", "r²SCAN relaxation in our DFT code, 128 runs (180 atoms): 157 to 736 s each on 16 vCPUs (AMD EPYC, Intel Xeon).", "HSE06 single point in our DFT code, 4 runs (180 atoms): 952 to 1,019 s each on 16 vCPUs (AMD EPYC)."]}